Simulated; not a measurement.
{"formula": "K4SrNp3O12", "space_group": "Im-3m", "property": "Mössbauer parameters", "of": {"nucleus": "237Np"}, "method": {"name": "r²SCAN", "program": "dft", "known_error": "In our tests its isomer shifts missed 6 measured ones by 6 mm/s on average, of a range of 92."}, "notes": ["The parameters are for atoms at rest. They are calculated with harder PAW data than usual. Velocities are for the γ ray of 59.54 keV. They are calculated without the U, on the structure and in the magnetic order that r²SCAN+U gave. The coupling is eQVzz, for the ground level's tabulated quadrupole moment Q of +3886 mb (Stone, IAEA, INDC(NDS)-0833, 2021).", "The isomer shift is against NpAl₂, from the density at the nucleus by a straight line that is fitted to the measured shifts of 6 sites. So few sites, of which only one is in a metal, make the known error itself unsure. The one of Np(VI) was missed by 16 mm/s when it was left out of the fit. We haven't compared this nucleus's calculated couplings with measured ones.", "Spin–orbit coupling is left out, which can move the gradients at and beside Np. In our tests it moved some heavy elements' by next to nothing, and Bi's in Bi₂Se₃ by over half.", "The gradients are those of the magnetic state, whose order, uneven filling of the orbitals or slight distortion can give a site a gradient or an asymmetry that the structure's symmetry forbids.", "The line was fitted to shifts from −57 to +35 mm/s, so one outside that range may be further off.", "The remaining notes are on the crystal's structure and ground state.", "The ground state's moments on neptunium are the spins alone, without the orbital moments that spin–orbit coupling brings. The real moments on neptunium, and their order, may be quite different, or they may vanish.", "With spin–orbit coupling a gap in r²SCAN+U is usually too narrow, so it needn't be nearer the real one than the gap without.", "r²SCAN+U can choose the wrong magnetic order, or give one to a crystal that really has none."], "caution": "The crystal's structure or ground state is in some doubt; see the notes after the results.", "structure": {"cell": {"a": 8.639}, "sites": [["K", "8c", 0.25, 0.25, 0.25], ["Sr", "2a", 0, 0, 0], ["Np", "6b", 0, 0.5, 0.5], ["O", "12d", 0.25, 0, 0.5], ["O", "12e", 0.2794, 0, 0]], "relaxed_in": "r²SCAN+U (U = 1 eV on Np)", "starting_structure": "a calculated one from the Alexandria database"}, "values": {"sites": {"Np": {"isomer_shift_mm_per_s": -60, "quadrupole_coupling_mm_per_s": null}}}, "ground_state": {"method": "r²SCAN+U", "program": "dft", "energy_above_hull_meV_per_atom": 0, "magnetic_order": "antiferromagnetic"}, "notes_on_the_results": {"notes": ["At Np the calculation gives a quadrupole coupling eQVzz of +93.75 mm/s, from Vzz = +47.9 along ⟨100⟩ (towards a neighbouring O) and η = 0, with Vzz in 10²¹ V/m².", "No quadrupole coupling is given as a value, since the f shell may be partly filled, and this calculation can't be relied on for which of its orbitals are filled.", "No hyperfine field is given, since at Np it usually comes mostly from the 5f electrons' orbital moment, which needs spin–orbit coupling.", "The remaining notes are on the crystal's structure and ground state.", "The electrons with a U may settle in several states, and this is the lowest that a search found in this cell.", "The ground state's band edges weren't searched for again with spin–orbit coupling, so its gap with that may be too wide."]}, "run_times": {"this_property": ["r²SCAN single point (40 atoms, 3×3×3 k-mesh, spin-polarised): 2.4 min on 4 vCPUs (Intel Xeon).", "r²SCAN single point (40 atoms, 54 k-points, spin-polarised): 53 s on 16 vCPUs (Intel Xeon).", "r²SCAN single point with electric field gradients (40 atoms, 54 k-points, spin-polarised, 800 eV cutoff): 1.8 min on 16 vCPUs (Intel Xeon).", "Together these used 53 vCPU-minutes."]}}